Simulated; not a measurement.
{"formula": "ScMnAsO", "space_group": "P4/nmm", "property": "refractive index and optical absorption", "method": {"name": "r²SCAN by independent particles, moved to HSE06's gap, without excitons, local fields, phonons or spin–orbit coupling", "program": "dft", "known_error": "We have no test on magnets, and in our tests on 54 other crystals with direct gaps over 1.2 eV, it missed the refractive index measured below the gap by 3% on average."}, "notes": ["In a magnet one shift for all transitions is crude, and those within an ion's own shell, which colour many such crystals, are missing.", "HSE06 can hold up moments and open a false gap in a compound that is really a metal, as many with one d electron or a mixed valence are.", "The onsets share the error of HSE06's gap. In our tests on 44 magnetic insulators of 3d metals, HSE06 missed the measured gap, mostly an edge of absorption, by 0.7 eV on average, and was usually too wide.", "The remaining notes are on the crystal's structure and ground state.", "r²SCAN can choose the wrong magnetic order, or give one to a crystal that really has none."], "caution": "The crystal's structure or ground state is in some doubt; see the notes after the results.", "structure": {"origin_choice": 2, "cell": {"a": 3.8, "c": 8.543}, "sites": [["Sc", "2c", 0.25, 0.25, 0.3907], ["Mn", "2a", 0.75, 0.25, 0], ["As", "2c", 0.25, 0.25, 0.8108], ["O", "2b", 0.75, 0.25, 0.5]], "relaxed_in": "r²SCAN", "starting_structure": "a calculated one from the Open Quantum Materials Database"}, "values": {"refractive_index_at_long_wavelengths": 3.31, "electronic_permittivity": 11.0, "refractive_index_at_589_nm": 4.26, "refractive_index_at_589_nm_by_polarisation": {"across c": 4.29, "along c": 4.19}, "birefringence_at_long_wavelengths": 0.282, "birefringence_at_589_nm": 0.101, "abbe_number": null, "onset_of_direct_absorption_at_1_per_μm_eV": 1.56, "onset_above_band_gap_eV": 0.6, "onset_of_direct_absorption_at_10_per_μm_eV": 2.08, "direct_absorption_at_589_nm_per_μm": 11, "efficiency_of_an_ideal_solar_cell_0.5_μm_thick_by_direct_absorption_percent": 16.1}, "ground_state": {"method": "r²SCAN", "program": "dft", "energy_above_hull_meV_per_atom": 99, "magnetic_order": "antiferromagnetic"}, "notes_on_the_results": {"notes": ["Every transition is moved up by 0.48 eV, which makes the least direct gap 1.56 eV, as in HSE06. The band gap in HSE06 is 0.96 eV, and without phonons nothing is absorbed between the two.", "The transition across r²SCAN's least direct gap, at Γ, is allowed: its Kane energy 2|p|²/m is 2.18 eV, as a mean over polarisations (3.3 across c and 0.00 along c). That is summed over the 2 transitions within about 0.03 eV of the lowest.", "Some polarisation reaches 1 per μm at 1.56 eV, and at 1.79 eV all of them do, a spread of 0.23 eV. By axis, it is first reached at 1.56 eV across c and 1.79 eV along c.", "Up to 9 eV, the mean ε₂, smoothed by 0.1 eV, has peaks of 12 at 2.5 eV, 14 at 3.5 eV and 8.1 at 5.8 eV.", "Light of 589 nm lies above the direct gap, so the index there is the real part of a complex one, which we haven't tested and which can change fast with the wavelength. The mean index doesn't rise from 656 nm to 486, where it is 3.93 and 3.85, so it has no Abbe number.", "Sunlight (AM1.5G) offers 50.7 mA/cm² above the band gap of 0.96 eV, of which a film 500 nm thick on a mirror, with no reflection at its front, absorbs 26.9 by direct transitions. With only the radiative loss of a perfect absorber with that gap, a film's efficiency would be 16.1%. With so indirect a gap a real film also absorbs with a phonon's help, as silicon does, and could be far more efficient.", "The remaining notes are on the crystal's structure and ground state.", "Without a U, the gap in r²SCAN of a compound with moments on an open d shell can be several times too narrow."]}, "run_times": {"this_property": ["HSE06 single point, 2 runs (8 atoms, 64 k-points, spin-polarised): 19 to 21 s each on 16 vCPUs (AMD EPYC).", "PBEsol+U single point (8 atoms, 18 k-points, spin-polarised): 8 s on 4 vCPUs (AMD EPYC).", "r²SCAN single point with independent-particle optics (8 atoms, 294 k-points, 147-point k-mesh for the optics, 94 bands, k·p interpolation between the k-points, spin-polarised): 67 s on 4 vCPUs (AMD EPYC).", "r²SCAN single point with independent-particle optics (8 atoms, 294 k-points, 1 k-point for the optics, 32 empty bands, spin-polarised): 71 s on 4 vCPUs (Intel Xeon).", "Together these used 20 vCPU-minutes."]}}